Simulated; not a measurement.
{"formula": "Ba5Co4MnO14", "space_group": "P2_1", "property": "effective masses", "method": {"name": "r²SCAN+U without spin–orbit coupling or phonons, as the bare bands' conductivity masses, averaged over each edge's carriers at 300 K", "program": "The DFT code and BoltzTraP2 26.3.1"}, "notes": ["A carrier's mass is the harmonic mean over directions.", "The distance to the next band is the least at one k-point, among the states within 0.1 eV of the edge.", "A density-of-states mass is that of one band with both spins which would hold as many carriers.", "The moments are held in their order, which a real crystal may have lost at 300 K. Another order, even of nearly the same energy, can halve or double a heavy mass.", "Values are capped at 50 mₑ. A heavier mass is only rough, and the interpolation's noise can make it far too light.", "The calculated cell is nearly 2 copies of a smaller one. That folds the bands, so the next band can be the same one, brought from another wavevector.", "These masses can depend strongly on the U, and with the same U two codes differed by a quarter in one of our tests. Real carriers in such a crystal may hop as small polarons, which are left out.", "The remaining notes are on the crystal's structure and ground state.", "In our tests on oxides, the gap in r²SCAN with a U missed measured ones by 0.5 eV on average, and was about as often too wide as too narrow.", "r²SCAN+U can choose the wrong magnetic order, or give one to a crystal that really has none."], "caution": "Some of these results are doubtful; see the notes after them.", "values": {"electron_mass_mₑ": 9.2, "electron_masses_by_direction_mₑ": {"along b": 5.7, "along a": 6.8, "along c": "over 50"}, "electron_density_of_states_mass_mₑ": 8.4, "effective_density_of_conduction_states_at_300_K_per_cm3": 6.1e+20, "distance_to_the_next_conduction_band_of_its_spin_eV": 0.0, "distance_to_the_conduction_bottom_of_the_other_spin_eV": 1.84, "hole_mass_mₑ": 13, "hole_masses_by_direction_mₑ": {"along b": 6.0, "along a": 15, "along c": "over 50"}, "hole_density_of_states_mass_mₑ": 6.0, "effective_density_of_valence_states_at_300_K_per_cm3": 3.7e+20, "distance_to_the_next_valence_band_of_its_spin_eV": 0.0, "distance_to_the_valence_top_of_the_other_spin_eV": 0.12}, "structure": {"cell": {"a": 9.826, "b": 5.675, "c": 11.912, "beta": 90.03}, "sites": [["Ba", "2a", 0.0781, 0, 0.2276], ["Ba", "2a", 0.0863, 0.997, 0.5766], ["Ba", "2a", 0.2521, 0.5189, 0.9981], ["Ba", "2a", 0.4121, 0.0012, 0.7699], ["Ba", "2a", 0.4195, 0.998, 0.423], ["Co", "2a", 0.0839, 0.9994, 0.861], ["Co", "2a", 0.2498, 0.4975, 0.4996], ["Co", "2a", 0.2504, 0.4987, 0.7068], ["Co", "2a", 0.4171, 0.0013, 0.1397], ["Mn", "2a", 0.2498, 0.4995, 0.2923], ["O", "2a", 0.0863, 0.9735, 0.0061], ["O", "2a", 0.0897, 0.5035, 0.1947], ["O", "2a", 0.1033, 0.4969, 0.6032], ["O", "2a", 0.1683, 0.7495, 0.7993], ["O", "2a", 0.1693, 0.2611, 0.8096], ["O", "2a", 0.1761, 0.7185, 0.3928], ["O", "2a", 0.1767, 0.2775, 0.3915], ["O", "2a", 0.3236, 0.2771, 0.6032], ["O", "2a", 0.3243, 0.7188, 0.602], ["O", "2a", 0.3295, 0.2629, 0.1923], ["O", "2a", 0.3306, 0.7463, 0.1987], ["O", "2a", 0.397, 0.4974, 0.3923], ["O", "2a", 0.4134, 0.5049, 0.8033], ["O", "2a", 0.4197, 0.9814, 0.9943]], "relaxed_in": "r²SCAN+U (U = 2.3 eV on Co and 1.7 eV on Mn)", "starting_structure": "a calculated one from the Materials Project"}, "ground_state": {"method": "r²SCAN+U", "program": "dft", "energy_above_hull_meV_per_atom": 14, "magnetic_order": "ferrimagnetic", "kind_of_order_is_decided_in_this_method": false}, "notes_on_the_results": {"notes": ["Electrons: 5.65 mₑ along b, 6.75 along a and 1500 along c, with a harmonic mean of 9.21. Their density-of-states mass, that of one band with both spins which would hold as many carriers as all their valleys do, is 8.43 mₑ. At the edge's own wavevector, the next band of its spin lies 0.01 eV higher. Among the states within 0.1 eV of the edge, that vertical distance falls to zero. The other spin's edge lies about 1.84 eV higher.", "Holes: 6.02 mₑ along b, 15.2 along a and 320 along c, with a harmonic mean of 12.8. Their density-of-states mass, that of one band with both spins which would hold as many carriers as all their valleys do, is 5.98 mₑ. At the edge's own wavevector, the next band of its spin lies 0.04 eV lower. Among the states within 0.1 eV of the edge, that vertical distance falls to zero. The other spin's edge lies about 0.12 eV lower.", "The gap of these bands, 0.71 eV, is well under HSE06's, 1.81, but HSE06 can overstate the gaps of such compounds, so either may be the nearer.", "The remaining notes are on the crystal's structure and ground state.", "The crystal's relaxation began in space group P2_1/m with 48 atoms in the primitive cell, and didn't keep that symmetry.", "Started from a learned potential's guess instead, DFT relaxes the crystal into another form, with space group P2_1 and 13.84 Å³ per atom, which is 6 meV per atom lower, and which the energy above the hull doesn't count.", "The magnetic order is undecided, since the lowest states are too close to rank with confidence.", "The gap depends on the order: in r²SCAN+U and on the same k-points, another state, with opposed spins and no net moment, has a gap that is 0.07 eV wider."], "on_the_method": {"known_error": "We have no test on magnets or on bands as narrow as its electrons' and holes', whose masses depend strongly on the functional and the U, and whose real carriers often hop as small polarons."}}, "run_times": {"this_property": ["r²SCAN+U single point with band energies, 8 runs (48 atoms, 72 k-points, spin-polarised): from 1.8 min (bands at 30 k-points) to 10 min (bands at 160 k-points) on 16 vCPUs, summing to 49 min.", "BoltzTraP2, band interpolation and Boltzmann transport (48 atoms, 20 bands, 280 irreducible k-points): 7 s on 4 vCPUs (Intel Xeon).", "Together these used 13 vCPU-hours."]}}